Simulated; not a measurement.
{"formula": "MgAu6Ga", "space_group": "P4/mmm", "property": "Bader charges", "method": {"name": "r²SCAN, with Bader's analysis of the density", "program": "our DFT code", "known_error": "In our tests on over 100 crystals, our DFT code's and VASP's mean charges of an element differed by 0.01 e in the median, and by about 0.3 e at most, in perchlorates, where our DFT code's match a calculation with all the electrons."}, "notes": ["Sites are numbered by element in the order of the structure's list, and are given only where an element's atoms differ by 0.05 e or more.", "A Bader charge is not an oxidation state: in a salt it's usually smaller, and in an alloy it also counts how the atoms share the space.", "Our own script averages the atoms' charges, and gives any maximum of the density on a bond between two like atoms of a non-metal or metalloid to those atoms.", "Electrons between the atoms, as in an electride, count as an atom's unless the density has a maximum there.", "The values leave out spin–orbit coupling."], "structure": {"cell": {"a": 4.068, "c": 8.341}, "sites": [["Mg", "1a", 0, 0, 0], ["Au", "1c", 0.5, 0.5, 0], ["Au", "1d", 0.5, 0.5, 0.5], ["Au", "4i", 0, 0.5, 0.2486], ["Ga", "1b", 0, 0, 0.5]], "relaxed_in": "r²SCAN", "starting_structure": "a calculated one from the Alexandria database"}, "values": {"mean_charges_e": {"Mg": 1.65, "Au": -0.39, "Ga": 0.67}, "charges_of_unlike_sites_e": {"Au1": -0.53, "Au2": -0.27, "Au3": -0.38}, "mean_basin_volumes_Å3": {"Mg": 5.6, "Au": 19.9, "Ga": 13.4}}, "ground_state": {"method": "r²SCAN", "program": "our DFT code", "energy_above_hull_meV_per_atom": 64, "magnetic_order": "none"}, "run_times": {"this_property": ["Our DFT code, r²SCAN single point with Bader charges (8 atoms, 648 k-points): 21 s on 4 vCPUs (AMD EPYC)."]}}